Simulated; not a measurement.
{"formula": "TlBiS2", "space_group": "R-3m", "property": "the gap's shift by zero-point motion and by warming, and its slope", "method": {"name": "the gap with temperature, starting from the crystal as relaxed in r²SCAN+rVV10", "program": "VASP 6.6.1; our DFT code; the learned potential PET-OMAD; the learned potential PET-MAD", "settings": {"functional": "r2SCAN"}, "run_in": "r²SCAN", "in_general": "Second-order perturbation theory (Allen, Heine and Cardona, non-adiabatic) shifts the ground state's band edges by PBEsol's or r²SCAN's harmonic phonons, corrected for long polar waves. Thermal expansion comes from a learned potential, which relaxes the crystal itself, and its effect from the ground state's method. Anharmonicity, spin–orbit coupling and excitons are omitted. PBE's zero-point shifts mostly lie within 25% of measured ones (Miglio and others, 2020), and slopes are usually too gentle. A run that names no functional takes r²SCAN where the tool allows that for the crystal, and otherwise PBEsol. In our tests on 15 crystals, r²SCAN's zero-point shifts were 40% over measured ones at the median. PBEsol's shifts are ABINIT's or Quantum ESPRESSO 7.5's, with our own pseudopotentials. r²SCAN's are VASP's, from displaced supercells. Our scripts join the sums and work out α, the expansion, supercells' force constants and, outside ABINIT, the longest waves."}, "caution": "Some of these results are doubtful; see the notes after them.", "structure": {"cell": {"a": 4.095, "c": 22.098}, "sites": [["Tl", "3a", 0, 0, 0], ["Bi", "3b", 0, 0, 0.5], ["S", "6c", 0, 0, 0.2376]], "relaxed_in": "r²SCAN+rVV10", "starting_structure": "a measured one from the Crystallography Open Database"}, "values": {"zero-point_shift_of_the_gap_with_r²SCAN's_phonons_in_meV": null, "shift_of_the_gap_at_300_K_from_the_static_crystal's_with_r²SCAN's_phonons_in_meV": null, "change_of_the_gap_with_temperature_near_300_K_with_r²SCAN's_phonons_in_meV/K": null, "change_of_the_gap_with_temperature_near_300_K_at_a_fixed_lattice_with_r²SCAN's_phonons_in_meV/K": null, "zero-point_shift_of_the_gap_at_a_fixed_lattice_with_r²SCAN's_phonons_in_meV": null, "shift_of_the_gap_at_300_K_at_a_fixed_lattice_with_r²SCAN's_phonons_in_meV": null, "band_gap_at_300_K_with_r²SCAN's_phonons_in_eV": null, "Fröhlich_coupling_α_of_the_more_strongly_coupled_carrier_with_r²SCAN's_phonons": null}, "notes_on_the_results": {"notes": ["The gap with temperature, by the non-adiabatic theory of Allen, Heine and Cardona in VASP, with r²SCAN's electrons and harmonic phonons in the ground state's own cell: not settled. In r²SCAN a phonon branch is imaginary or nearly so between the wave vectors that were calculated. Either the crystal is close to a distortion or the interpolation fails, and harmonic averages can't be trusted. What was calculated follows, but may be far off, and counts as no value. Between the ground state's band edges this calculation has a gap of 0.65 eV.", "At a fixed lattice, zero-point motion moves the valence edge (at Γ) by +18 meV and the conduction edge (at Γ) by −23, and so the gap by −41. At 300 K these are +7, −44 and −51 meV.", "For comparison, the long-range field of polar phonons alone would bind a hole by 19 meV (α = 0.7, with ⟨√m⟩² = 0.22 electron masses), and an electron by 17 meV (α = 0.65, with ⟨√m⟩² = 0.19 electron masses). That is Fröhlich's αħω, with ε∞ = 13.0, ε₀ = 85.8 and a mean polar phonon of 27 meV. The Born charges and ε∞ are by perturbation theory in our DFT code, with r²SCAN.", "The phonons' mean energy is 15 meV. The atoms' root mean square displacements along one axis at 0 and 300 K are, in pm: S 5.9 and 12.7; Tl 4.6 and 16.6; Bi 3.8 and 12.6.", "The thermal expansion is by the quasi-harmonic approximation to first order, in the learned potential PET-OMAD, on a structure that the potential relaxed and DFT didn't. Put on the ground state's own cell, it changes the volume by +0.54% at 0 K and +2.48% at 300 K, by which temperature it has changed a by +0.64% and c by +1.18%. In r²SCAN+rVV10 that moves the gap by +16 and +106 meV, with a slope of +0.324 meV/K near 300 K. A second learned potential, PET-MAD, gives its own expansion, likewise of a structure that it relaxed, by which the gap in r²SCAN+rVV10 moves by +12 and +82 meV, with a slope of +0.254 meV/K. Such potentials' expansions are typically 10 to 20% off measurement, and they often err on which axis expands more.", "In all, the gap lies −25 meV from the static crystal's at 0 K, and +54 meV at 300 K. Near 300 K it changes by +0.251 meV/K: −0.074 by vibrations and +0.324 by expansion. With r²SCAN+rVV10's static gap of 0.60 eV, that leaves 0.66 eV at 300 K. None of these shifts is settled.", "The phonons were calculated in one supercell, of 108 atoms and with one wave vector for its electrons, and interpolated to a mesh of 28×28×28, with a correction for longer polar waves. Halving that mesh moves the shifts at 0 and 300 K by 10 and 8 meV, and the slope by 0.01 meV/K. Some phonons come out imaginary or next to zero from the interpolation, and the imaginary ones are left out. Spin–orbit coupling is left out, which with Tl and Bi can change an edge and its shift.", "A second run, in a wider supercell, could outlast the 20 hours that a run is given here."], "on_the_method": {"caveats": ["A second learned potential, PET-MAD, gives its own expansion, likewise of a structure that it relaxed, by which the gap in r²SCAN+rVV10 moves by +12 and +82 meV, with a slope of +0.254 meV/K. Such potentials' expansions are typically 10 to 20% off measurement, and they often err on which axis expands more."]}}, "run_times": {"this_calculation": ["Our DFT code, r²SCAN single point (4 atoms, 392 k-points): 3 s on 4 vCPUs (AMD EPYC).", "Our DFT code, r²SCAN DFPT permittivity and Born charges with their ground state (4 atoms, 392 k-points, 392-point k-mesh for the density and further k-points of its own for the field's response): 15 s on 16 vCPUs (AMD EPYC).", "The learned potential PET-OMAD, relaxation, and quasi-harmonic phonons in supercells (4-atom unit cell): 30 s on 4 vCPUs (Intel Xeon).", "Our DFT code, r²SCAN+rVV10 single point, 7 runs (4 atoms, 392 k-points): 3 to 4 s each on 4 vCPUs (AMD EPYC), summing to 27 s.", "Our DFT code, r²SCAN+rVV10 single point with band energies, 10 runs (4 atoms): from 3 s (256 k-points, bands at 7 k-points) to 4 s (256 k-points, bands at 25 k-points) on 4 vCPUs (AMD EPYC), summing to 38 s.", "The learned potential PET-MAD, relaxation, and quasi-harmonic phonons in supercells (4-atom unit cell): 39 s on 4 vCPUs (Intel Xeon)."]}}